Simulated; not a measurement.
{"property": "binding energies and charge levels of a defect pair", "host": "α-Al₂O₃", "formula": "Al2O3", "space_group": "R-3c", "defect": "Cl on a site of O next to Ga on a site of Al", "symbol": "Cl_O–Ga_Al", "method": "The defects' values and the gaps are calculated by DFT, and not measured. The main ones are the hybrid HSE06's, with PBE0's and r²SCAN's beside them where those were obtained. The program is the DFT code, a plane-wave PAW code, at 420 eV, with one mean-value k-point in each supercell. In every functional the cell is held at r²SCAN's lattice, and the host's sites and the distances between them are r²SCAN's. At each charge r²SCAN relaxed many starts in the small cell (sites, bonds made or broken, spins and random moves), and the best of those in the main cell. HSE06 then relaxed the best few at the charges that might be stable, with further starts where a carrier might settle on one atom. PBE0, whose gap is wider, relaxed HSE06's lowest states again. Charged cells have Kumagai and Oba's correction (Phys. Rev. B 89, 195205), by our own code, with the static permittivity. Band edges are the perfect crystal's in the same functional, a hybrid's from a coarse mesh plus r²SCAN's change to a fine one, and they aren't shifted to the measured gap. As a check of the size, r²SCAN's lowest structures were relaxed again in the large cell. There is no spin–orbit coupling, dispersion term or vibrational energy. Each run's spin is collinear and fixed. Open shells with no net spin were tried only on dangling bonds in a covalent crystal, or where some moments had turned over by themselves. Holes on separate anions were mostly tried only with parallel spins, so their net spin is undecided.", "known_error": "Against 60 measured levels of pairs, most of them in Si and none a deep one in an oxide, this method's HSE06 missed by 0.09 eV on average and by at most 0.42, so close levels or spins may be in the wrong order, and 14 of the 60 came out metastable or at or beyond a band's edge. Against 18 measured binding energies HSE06 missed by 0.21 eV on average and by at most 0.74, nearly always binding too strongly. Other functionals' values weren't checked against measurements. Levels in wide-gap oxides and nitrides are probably less sure, since they move with the share of exact exchange. The large cell moved about 95% of r²SCAN's levels and bindings by 0.09 eV or less, though it tends to move a layered host's further. Searching 61 defects again, with three times the random moves, found a lower state in HSE06 for 5 of them, by 0.2 to 0.5 eV, and at 7 of 183 stable charges.", "definitions": "The two parts are nearest neighbours of their kinds of site, and an interstitial lies beside its partner or on an atom beside it. A binding energy is the separate parts' energy less the pair's, so it's positive where they attract. At a fixed charge the parts share it in the cheapest way that their counted states allow, which may leave a hole (h⁺) or an electron (e⁻) to the crystal. At a given Fermi level each has its own stable charge, and electrons come and go at that level. A neutral defect is the lowest of its neutral state and its charged ones with their carriers given to the crystal, at the band's edge or self-trapped. Each charge has the lowest sites, shape and spin that were found for it, so a level may join states on unlike sites. Levels are thermodynamic. Stable charges, structures and unlabelled values are HSE06's. A level at or just beyond an edge is of a localised state, and may lie inside the real gap, above all where HSE06's is too narrow. Another functional's values are for the same charges, from its own valence band, and may lie outside its own gap. They're left out where no such state was obtained in it, or its lowest isn't counted. A state isn't counted if a carrier has over 30% of its weight spread on the far half of the atoms, so shallow, hydrogen-like levels are missing, and such a donor or acceptor shows as charged across the gap. Nor is one in which the host breaks down at an extreme charge, by joining its anions with more holes than the parts bring or by further atoms leaving their sites, though most that have a milder charge's shape do count, as do most pairs with v_O at +2. Such states weren't searched in full. A state's energy is its cell's less the perfect cell's, with its electrons exchanged at the valence band's top and no reservoir for its atoms. Its nearest atoms are in Å from its middle. An atom's moment is the spin in its share of the cell, which can be a neighbour's dangling bond's. A small v is a vacancy.", "notes_with_values_in_HSE06_unless_they_name_another_method": ["Some of these results are doubtful; see the notes after them."], "band_gap_eV": {"HSE06": 8.11, "PBE0": 8.86, "r2SCAN": 7.14}, "binding_energies": {"at_fixed_charge": [{"reaction": "Cl_O(+1) + Ga_Al(+1) → Cl_O–Ga_Al(+2)", "binding_eV": {"HSE06": 0.02, "PBE0": 0.02}}, {"reaction": "Cl_O(+1) + Ga_Al(0) → Cl_O–Ga_Al(+1)", "binding_eV": {"HSE06": 0.15, "PBE0": 0.15, "r2SCAN": 0.16, "r2SCAN_in_the_large_cell": 0.16}}, {"reaction": "Cl_O(+1) + Ga_Al(-2) → Cl_O–Ga_Al(-1)", "binding_eV": {"HSE06": 1.92, "PBE0": 1.92, "r2SCAN": 1.94, "r2SCAN_in_the_large_cell": 1.95}}], "by_fermi_level_in_HSE06": [{"fermi_level": "the valence band's top", "reaction": "Cl_O(+1) + Ga_Al(+1) → Cl_O–Ga_Al(+2)", "binding_eV": {"HSE06": 0.02}}, {"fermi_level": "mid-gap", "reaction": "Cl_O(+1) + Ga_Al(0) → Cl_O–Ga_Al(+1)", "binding_eV": {"HSE06": 0.15}}, {"fermi_level": "the conduction band's bottom", "reaction": "Cl_O(-1) + Ga_Al(-2) → Cl_O–Ga_Al(-1) + 2 e⁻", "binding_eV": {"HSE06": 1.28}}], "between_neutral_defects_in_HSE06": {"binding_eV": {"HSE06": 1.45}, "with_their_carriers_in_the_crystal": ["Cl_O(+1)"]}, "further_apart_in_r2SCAN": {"charge": 1, "about": "Some pairings beyond nearest neighbours, on the nearest pair's kinds of site, each relaxed once at its spin, with no search. A negative energy means that it's bound more strongly.", "pairings": [{"sites_apart_Å": 3.22, "energy_above_the_nearest_pair_eV": {"r2SCAN": 0.1}}, {"sites_apart_Å": 3.43, "energy_above_the_nearest_pair_eV": {"r2SCAN": 0.11}}, {"sites_apart_Å": 3.56, "energy_above_the_nearest_pair_eV": {"r2SCAN": 0.14}}, {"sites_apart_Å": 3.86, "energy_above_the_nearest_pair_eV": {"r2SCAN": 0.1}}, {"sites_apart_Å": 4.16, "energy_above_the_nearest_pair_eV": {"r2SCAN": 0.15}}, {"sites_apart_Å": 4.33, "energy_above_the_nearest_pair_eV": {"r2SCAN": 0.17}}]}}, "stable_charges_in_HSE06": [2, 1, -1], "charge_transition_levels": [{"transition": "(+2/+1)", "above_valence_band_eV": {"HSE06": 0.03, "PBE0": 0.41, "r2SCAN": -0.53}, "below_conduction_band_in_HSE06_eV": 8.08}, {"transition": "(+1/-1)", "above_valence_band_eV": {"HSE06": 6.61, "PBE0": 7.0, "r2SCAN": 5.84, "r2SCAN_in_the_large_cell": 5.83}, "below_conduction_band_in_HSE06_eV": 1.49}], "levels_of_metastable_charges_between": [{"transition": "(+1/0)", "above_valence_band_eV": {"HSE06": 6.81, "r2SCAN": 6.0}, "below_conduction_band_in_HSE06_eV": 1.3}, {"transition": "(0/-1)", "above_valence_band_eV": {"HSE06": 6.42, "r2SCAN": 5.69}, "below_conduction_band_in_HSE06_eV": 1.69}], "parts_alone": {"Cl_O": {"stable_charges_in_HSE06": [1, -1], "charge_transition_levels": [{"transition": "(+1/-1)", "above_valence_band_eV": {"HSE06": 7.79, "PBE0": 8.17, "r2SCAN": 7.09, "r2SCAN_in_the_large_cell": 7.08}, "below_conduction_band_in_HSE06_eV": 0.32}], "levels_of_metastable_charges_between": [{"transition": "(0/-1)", "above_valence_band_eV": {"HSE06": 7.27, "PBE0": 7.66, "r2SCAN": 6.64, "r2SCAN_in_the_large_cell": 6.63}, "below_conduction_band_in_HSE06_eV": 0.84}]}, "Ga_Al": {"stable_charges_in_HSE06": [1, 0, -2], "charge_transition_levels": [{"transition": "(+1/0)", "above_valence_band_eV": {"HSE06": 0.16, "PBE0": 0.54}, "below_conduction_band_in_HSE06_eV": 7.94}, {"transition": "(0/-2)", "above_valence_band_eV": {"HSE06": 7.5, "PBE0": 7.88, "r2SCAN": 6.73, "r2SCAN_in_the_large_cell": 6.73}, "below_conduction_band_in_HSE06_eV": 0.61}], "levels_of_metastable_charges_between": [{"transition": "(0/-1)", "above_valence_band_eV": {"HSE06": 7.8, "PBE0": 8.19, "r2SCAN": 6.99, "r2SCAN_in_the_large_cell": 6.99}, "below_conduction_band_in_HSE06_eV": 0.31}, {"transition": "(-1/-2)", "above_valence_band_eV": {"HSE06": 7.19, "PBE0": 7.57, "r2SCAN": 6.47, "r2SCAN_in_the_large_cell": 6.46}, "below_conduction_band_in_HSE06_eV": 0.91}]}}, "states": [{"method": "HSE06", "charge": 3, "stable_for_fermi_levels_eV": null, "net_spin_μB": 0, "structure": "One Ga lies 0.93 Å from a 6-fold site of Al, with 4 O at 1.76 to 2.19 Å and 1 Cl at 2.29 Å. One Cl lies 0.82 Å from a 4-fold site of O, with 1 O at 1.65 Å, 1 Ga at 2.29 Å and 2 Al at 2.32 to 2.35 Å. Those two atoms are 2.29 Å apart.", "energy_eV": {"HSE06": -3754.981}, "of_which_Kumagai_Oba_correction_eV": 1.865}, {"method": "HSE06", "charge": 2, "stable_for_fermi_levels_eV": [0.0, 0.03], "net_spin_μB": 1, "structure": "One Ga lies 0.39 Å from a 6-fold site of Al, with 4 O at 1.80 to 2.10 Å and 1 Cl at 2.33 Å. One Cl lies on a 4-fold site of O, with 3 Al at 2.14 to 2.27 Å, 1 Ga at 2.33 Å and 8 O at 2.60 to 2.77 Å. Those two atoms are 2.33 Å apart. Its largest moments, in μB, are 0.60 on O and 0.32 on O.", "energy_eV": {"HSE06": -3755.857}, "of_which_Kumagai_Oba_correction_eV": 0.907, "nearest_atoms": ["Ga 0.47 0.65 -0.84", "Cl -0.47 -0.65 0.84", "O 1.28 2.18 -1.33", "O 1.14 -0.95 -1.40", "O -1.34 0.81 -1.31", "O 1.72 0.76 0.85", "Al -2.36 -0.72 1.85", "Al 0.44 -2.36 -0.15", "Al 0.36 0.81 2.37", "O -0.54 2.10 1.12", "O -1.15 3.39 2.96"], "next_state_found": {"method": "HSE06", "higher_by_eV": {"HSE06": 0.14}, "net_spin_μB": 1, "structure": "One Ga lies 0.38 Å from a 6-fold site of Al, with 4 O at 1.79 to 2.20 Å and 1 Cl at 2.32 Å. One Cl lies on a 4-fold site of O, with 3 Al at 2.14 to 2.25 Å, 1 Ga at 2.32 Å and 6 O at 2.60 to 2.74 Å. Those two atoms are 2.32 Å apart. Its largest moments, in μB, are 0.59 on O and 0.32 on O."}}, {"method": "HSE06", "charge": 1, "stable_for_fermi_levels_eV": [0.03, 6.61], "net_spin_μB": 0, "structure": "One Ga lies on a 6-fold site of Al, with 5 O at 1.81 to 2.16 Å and 1 Cl at 2.31 Å. One Cl lies on a 4-fold site of O, with 3 Al at 2.13 to 2.25 Å, 1 Ga at 2.31 Å and 7 O at 2.68 to 2.75 Å. Those two atoms are 2.31 Å apart.", "energy_eV": {"HSE06": -3755.829}, "of_which_Kumagai_Oba_correction_eV": 0.295, "nearest_atoms": ["Ga 0.45 0.73 -0.77", "Cl -0.45 -0.73 0.77", "O 1.34 2.16 -1.45", "O -1.33 0.78 -1.42", "O 1.13 -0.91 -1.46", "O 1.82 0.70 0.77", "Al -2.33 -0.73 1.76", "Al 0.48 -2.37 -0.25", "O -0.38 1.95 0.81", "Al 0.38 0.80 2.20"], "next_state_found": {"method": "HSE06", "higher_by_eV": {"HSE06": 0.28}, "net_spin_μB": 0, "structure": "One Cl lies on a 4-fold site of O, with 3 Al at 2.13 to 2.25 Å, 1 Ga at 2.16 Å and 7 O at 2.63 to 2.74 Å. One Ga lies 0.35 Å from a 6-fold site of Al, with 5 O at 1.84 to 2.12 Å and 1 Cl at 2.16 Å. Those two atoms are 2.16 Å apart."}}, {"method": "HSE06", "charge": 0, "stable_for_fermi_levels_eV": null, "net_spin_μB": 1, "structure": "One Cl lies on a 4-fold site of O, with 3 Al at 2.13 to 2.23 Å, 1 Ga at 2.43 Å and 5 O at 2.70 to 2.75 Å. One Ga lies 0.50 Å from a 6-fold site of Al, with 5 O at 1.90 to 2.47 Å and 1 Cl at 2.43 Å. Those two atoms are 2.43 Å apart. Its largest moments, in μB, are 0.44 on Ga, 0.12 on O, 0.12 on O and 0.11 on O.", "energy_eV": {"HSE06": -3749.024}, "of_which_Kumagai_Oba_correction_eV": 0}, {"method": "HSE06", "charge": -1, "stable_for_fermi_levels_eV": [6.61, 8.11], "net_spin_μB": 0, "structure": "One Cl lies on a 4-fold site of O, with 3 Al at 2.13 to 2.23 Å, 1 Ga at 2.56 Å and 4 O at 2.69 to 2.74 Å. One Ga lies 0.77 Å from a 6-fold site of Al, with 3 O at 2.04 to 2.17 Å and 1 Cl at 2.56 Å. Those two atoms are 2.56 Å apart.", "energy_eV": {"HSE06": -3742.605}, "of_which_Kumagai_Oba_correction_eV": 0.043, "nearest_atoms": ["Cl -0.42 -0.68 1.00", "Ga 0.42 0.68 -1.00", "O 1.50 2.42 -1.07", "O -1.68 0.77 -1.08", "Al -2.26 -0.74 2.08", "Al 0.50 -2.40 0.08", "O 1.28 -1.30 -1.15", "Al 0.43 0.80 2.42"]}, {"method": "HSE06", "charge": -2, "stable_for_fermi_levels_eV": null, "net_spin_μB": 1, "structure": "One Cl lies on a 4-fold site of O, with 3 Al at 2.13 to 2.22 Å, 1 Ga at 2.66 Å and 4 O at 2.67 to 2.75 Å. One Ga lies 0.96 Å from a 6-fold site of Al, with 3 O at 2.05 to 2.12 Å, 1 Al at 2.52 Å and 1 Cl at 2.66 Å. Those two atoms are 2.66 Å apart. Its largest moments, in μB, are 0.42 on Ga and 0.12 on Al.", "energy_eV": {"HSE06": -3734.167}, "of_which_Kumagai_Oba_correction_eV": 0.379}, {"method": "HSE06", "charge": -3, "stable_for_fermi_levels_eV": null, "net_spin_μB": 0, "structure": "One Cl lies on a 4-fold site of O, with 3 Al at 2.13 to 2.24 Å, 1 Ga at 2.66 Å and 5 O at 2.67 to 2.75 Å. One Ga lies 0.94 Å from a 6-fold site of Al, with 3 O at 2.04 to 2.27 Å, 2 Al at 2.34 to 2.41 Å and 1 Cl at 2.66 Å. Those two atoms are 2.66 Å apart. Of the host's other atoms, these have drawn apart: O–Al from 1.86 to 2.62 Å and O–Al from 1.97 to 2.76 Å.", "energy_eV": {"HSE06": -3725.673}, "of_which_Kumagai_Oba_correction_eV": 1.053}], "search": {"charges_tried": [-3, -2, -1, 0, 1, 2, 3], "r2SCAN_relaxations_in_the_small_cell": 368, "r2SCAN_relaxations_in_the_main_cell": 40, "HSE06_relaxations": 14}, "host_crystal": {"lattice": "relaxed in r²SCAN", "primitive_cell_Å": ["-4.7587 0.0000 0.0000", "2.3794 -4.1212 0.0000", "-2.3794 1.3737 4.3315"], "atoms_Å": ["Al -4.7587 0.0000 1.9243", "Al 0.0000 -2.7474 2.4072", "Al -2.3794 -1.3737 0.2415", "Al -2.3794 -1.3737 4.0901", "O -3.3008 0.0000 3.2487", "O -1.4579 -2.7474 1.0829", "O -3.1083 -2.8586 3.2487", "O -1.6504 0.1112 1.0829", "O -0.7289 -1.2626 3.2487", "O -4.0298 -1.4849 1.0829"], "static_permittivity_in_r2SCAN_xx_yy_zz": [9.3, 9.3, 11.3], "supercells": {"small": {"atoms": 80, "nearest_image_Å": 9.5}, "main": {"atoms": 190, "nearest_image_Å": 12.7, "matrix": [[-2, -3, -1], [0, 2, -1], [3, 0, -1]], "k_point": [0.23, -0.23, -0.25]}, "large": {"atoms": 380, "nearest_image_Å": 16.1}}}, "notes_on_the_results": {"notes_with_values_in_HSE06_unless_they_name_another_method": ["Cl_O(-1) has more of the host's atoms off their sites than at +1, so its further carriers may be held by the rearranged host as much as by the defect.", "Ga_Al(-2) has more electrons than such parts usually hold, near the conduction band, so some may be the host's own."]}, "run_times": ["search of many r²SCAN relaxations, four at a time, in the small cell, 10 runs (80 atoms): 356 to 1,401 s each on 16 vCPUs (AMD EPYC).", "r²SCAN relaxation, in the main cell, 47 runs: 32 to 273 s each on 8 vCPUs (AMD EPYC).", "HSE06 band edges, in the primitive cell (10 atoms): 9 s on 32 vCPUs (AMD EPYC).", "r²SCAN band edges, in the primitive cell, 2 runs (10 atoms): 8 to 29 s each on 32 vCPUs (AMD EPYC).", "HSE06 relaxation, in the main cell, 15 runs: 5 to 17 s each on one H100.", "r²SCAN relaxation, in the large cell: 32 s on 32 vCPUs (AMD EPYC).", "r²SCAN relaxation, in the large cell, 3 runs: 6 to 13 s each on one H100.", "PBE0 relaxation, in the main cell, 4 runs: 5 to 8 s each on one H100.", "PBE0 band edges, in the primitive cell (10 atoms): 10 s on 32 vCPUs (AMD EPYC)."]}